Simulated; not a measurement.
{"formula": "Tl4WF6", "space_group": "P4/mnc", "property": "magnetic ground state among collinear orders", "method": {"name": "r²SCAN+U (U = 3 eV on W)", "program": "dft", "known_error": "On oxides and halides with a U in our tests, it told rightly whether a magnet has a net moment or is an antiferromagnet in 158 of 184, missed measured ordered moments by 0.3 μB on average, and gave an order to 10 of 11 that really have none. Its competing phases and elements may have used any of our builds. Put on one zero, their energies agreed within 0.13 meV per atom in nine of ten, but about one magnetic run in fifty ended in another state."}, "notes": ["The moments are spins alone, and a site's is that within a sphere whose radius is about 0.4 of its atom's shortest bond. That holds only a third to three quarters of a 4d or 5d ion's spin.", "A label such as F1 counts that element's sites, in the structure's order.", "The values with spin–orbit coupling rest on a further run, with no atom moved and the spins started along c. All the others leave it out.", "The magnetic orders were compared without spin–orbit coupling, which is strong on W, and can change which is lowest."], "caution": "Some of these results are doubtful; see the notes after them.", "values": {"magnetic_order": "ferromagnetic", "kind_of_order_is_decided_in_this_method": false, "net_moment_μB_per_formula_unit": 3.04, "magnetisation_T": 0.14, "site_moments_μB": {"W": 1.49, "F1": 0.04, "F2": 0.04}, "spin_polarisation_at_fermi_level_percent": -1, "with_spin_orbit": {"sizes_of_spin_moments_μB": {"W": 1.47}, "net_spin_moment_μB_per_formula_unit": 3.07}, "without_it_on_the_same_k_points": {"sizes_of_spin_moments_μB": {"W": 1.49}, "net_spin_moment_μB_per_formula_unit": 3.12}, "list_of_orders": [{"order": "parallel spins", "energy_meV_per_magnetic_atom": 0}, {"order": "spins opposed in half of the W–W pairs at 6.86 Å", "energy_meV_per_magnetic_atom": 3.0}, {"order": "spins opposed in all of the W–W pairs at 6.86 Å", "energy_meV_per_magnetic_atom": 11.1}, {"order": "no moments", "energy_meV_per_magnetic_atom": 2957}]}, "structure": {"cell": {"a": 7.661, "c": 8.419}, "sites": [["Tl", "8g", 0.1663, 0.6663, 0.25], ["W", "2a", 0, 0, 0], ["F", "4e", 0, 0, 0.2467], ["F", "8h", 0.1017, 0.2515, 0]], "relaxed_in": "r²SCAN+U (U = 3 eV on W)", "starting_structure": "a calculated one from the Alexandria database"}, "ground_state": {"method": "r²SCAN+U", "program": "dft", "energy_above_hull_meV_per_atom": 170}, "notes_on_the_results": {"notes": ["By their coarse meshes of k-points, the list's energies can be several meV off.", "The polarisation is averaged over about 0.1 eV, and is negative since it favours the minority spin.", "The crystal's relaxation moved far from the starting structure.", "The lowest calculated mixture of competing phases rests on the fitted energy of W, with which that metal's compounds are usually off by 0.1 eV for each of its atoms, and seldom by over 0.3. Alloys and other metal-rich compounds of W are left out in r²SCAN+U, and one of them might lower the mixture.", "The magnetic order is undecided, since the lowest states are too close to rank with confidence. One of them has opposed spins and no net moment, and the values are for another.", "No state is clearly lower than this one, of those found from nine collinear starts. The list's distances and energies, per W, are from rougher runs with fewer k-points, on the structure relaxed from parallel spins. With the two compared states relaxed and with the full k-points, the best other state lies 0.2 meV per W lower. That is so slight that parallel spins are shown by convention.", "The electrons with a U may settle in several states, and this is the lowest that a search found in this cell.", "The ground state's Fermi level lies about 0.6 eV above a gap of about 1.4 eV, with 2 electrons between them for every 22 atoms.", "The crystal comes out as a metal with its U, which suits insulators: a U favours moments, and an order of charges or orbitals that would open a gap can be missed."]}}